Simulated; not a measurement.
{"material": "amorphous SiO₂/largely crystalline HfO₂ with an oxide layer of 75% Sr and 25% Nd", "family": "dipole layers between amorphous silica and largely crystalline hafnia", "design": {"dopant": "Nd", "codopant": "Sr", "share": 75}, "added_cations_1e14_per_cm2": {"Nd": 1.81, "Sr": 5.44}, "method": "Learned potentials made this structure. NEP89 quenched the two films, and PET-MAD relaxed them, and then, with every mass set to 25 u, melted the middle of the stack at 5000 K, held it at 3200 K for 4.5 ps, cooled it to 1400 K in 9 ps and then to 100 K, and relaxed it. r²SCAN in our DFT code at 500 eV (PAW, Γ point, dipole correction) then relaxed it for up to 12 steps, towards 0.12 eV/Å. Atoms tagged 0 stayed where the potentials put them, and those tagged 2 moved as one body. The undoped stacks' and crystalline oxides' values were calculated beforehand in our DFT code, with the same PAW files. A threshold shift is the vacuum step of a blank, which is the same stack with a layer of HfO₂, less this stack's. The learned potential is poor for open 4f shells, so it melted La in place of Nd, and only the DFT relaxation tells the two apart. There Nd is trivalent, with its 4f electrons held in the core, so their levels are left out of the gap.", "check_against_measurements": "This method missed its check: for six elements, differences between mean shifts were 0.32 V off, where 0.25 was allowed and predicting no change gives 0.44. That supports a large change's direction, and not its size. The other quantities are unchecked. No measured shift was compared for Nd. Measured with Sr alone, in other stacks: the most negative of five caps of unknown dose (Kirsch et al., Applied Physics Letters, 2008), whose shifts were 0.25 to 0.6 V in size (Sivasubramani et al., VLSI Symposium 2007).", "limits": "There is no silicon channel, gate metal or fixed charge, and the layer was put at the interface by hand. The potentials have no explicit long-range electrostatics. PET-MAD's energies favour large dipoles more than r²SCAN's do, so it probably exaggerates differences between layers. The slab's free faces can set its gap. The melt's height is fixed by an assumed volume for each oxide, which the added thickness mostly repeats.", "note": "This is one small glass. Its step scatters from glass to glass by 0.6 to 1.2 V, depending on the layer, so only the mean of many is a prediction. A state's shares are as our DFT code divides it among the atoms, and another division would give other shares.", "caution": "Some of these results are doubtful; see the notes after them.", "zero_of_the_shifts": "The blank only adds HfO₂ to HfO₂, which should shift nothing, yet its vacuum step lies 0.26 ± 0.05 V from that of the stack with no layer, for an unknown cause. So the zero of these shifts is unsure by about that much, and those from the blank were mostly more negative than the measured ones.", "threshold_shift_of_all_cells_V": {"mean": -0.955, "standard_error": 0.083, "cells": 128, "mean_from_the_stack_with_no_layer": -0.69}, "r2SCAN": {"vacuum_step_hafnia_less_silica_eV": -0.224, "slab_gap_eV": 4.06, "highest_filled_state_shares": {"O": 0.94, "Si": 0.01, "Hf": 0.03, "Sr": 0.02, "Nd": 0.0}, "lowest_empty_state_shares": {"O": 0.66, "Si": 0.18, "Hf": 0.08, "Sr": 0.07, "Nd": 0.01}, "threshold_shift_V": -1.301, "largest_force_left_eV_per_angstrom": 0.105, "dopants": {"Nd": {"effective_coordination_number": 5.81, "oxygen_bond_angstrom": 2.377, "share_of_its_oxygens_on_Si": 0.5, "share_of_its_oxygens_on_Hf": 0.5}, "Sr": {"effective_coordination_number": 5.11, "oxygen_bond_angstrom": 2.514, "share_of_its_oxygens_on_Si": 0.72, "share_of_its_oxygens_on_Hf": 0.44}}, "Si_O_Si_bridges": 39, "oxygens_on_one_Si": 18, "O_O_bonds": 0}, "structure_from_the_learned_potentials": {"cell_angstrom": [10.5, 10.5, 29.0], "elements": "O Si Si O O O Si O O O O Si O Si Si O Si Si O O O Si Si O O O O O O O O O Si O O O Si Si O O O Si O O O O Si O Si O Si O O O O Si O O Si Si O O Si Si O O Si O Si O O O Hf O O Hf O O Hf O O O Hf Hf Hf O O Hf O O Hf O O Hf O O O Hf O O O O O O Hf Hf O O O O O O O O O O O Hf Hf O O O O O O Hf Hf O O Hf O O Hf Hf Hf O O O O Hf O Hf Hf Hf Sr Sr Sr O O O O O O Nd Sr Sr Nd O O Sr O", "tags": "11011110011110101111101110110111100101000000001100000110011111001001000012212211222112212211122211111112211121121222122111212212221122222111122111111111111111111", "positions_angstrom": [[9.98, 0.868, 10.275], [2.0, 8.273, 9.385], [0.545, 3.571, 8.835], [10.475, 2.062, 12.326], [10.421, 4.485, 10.019], [10.311, 1.888, 15.122], [4.499, 9.633, 16.857], [4.433, 6.752, 5.248], [5.133, 9.379, 5.744], [5.656, 9.712, 10.403], [4.784, 5.459, 9.495], [9.515, 5.55, 10.872], [9.856, 8.881, 12.73], [8.955, 9.348, 6.885], [2.939, 0.703, 12.775], [5.259, 4.156, 5.304], [0.518, 7.994, 11.986], [8.268, 9.096, 12.144], [7.56, 7.717, 12.542], [5.141, 1.757, 10.164], [5.071, 3.533, 15.528], [8.358, 6.497, 8.139], [4.367, 9.031, 11.127], [4.332, 4.576, 12.636], [1.372, 2.523, 9.741], [4.256, 7.725, 7.686], [8.849, 6.486, 9.688], [10.492, 6.463, 11.838], [6.817, 6.023, 8.062], [3.924, 9.931, 12.504], [8.524, 9.209, 10.506], [3.877, 1.934, 13.188], [5.846, 0.544, 9.47], [9.848, 2.943, 7.861], [9.446, 10.3, 8.099], [4.158, 0.562, 16.156], [4.066, 5.213, 5.682], [0.726, 1.568, 10.961], [5.896, 3.523, 7.715], [5.955, 1.586, 5.789], [10.474, 4.151, 5.572], [6.244, 3.152, 6.169], [1.408, 8.662, 7.922], [2.59, 8.597, 5.681], [10.284, 9.016, 5.959], [8.441, 7.936, 7.459], [6.658, 3.724, 15.014], [8.557, 4.88, 11.95], [6.064, 0.06, 6.403], [7.864, 3.404, 5.982], [1.165, 8.214, 6.389], [2.559, 4.74, 5.235], [1.379, 4.453, 7.738], [7.486, 0.874, 9.504], [2.15, 0.924, 11.344], [1.242, 4.994, 6.186], [0.971, 6.608, 6.218], [2.511, 6.701, 9.282], [0.728, 2.061, 13.844], [8.836, 10.478, 9.576], [4.654, 7.566, 11.606], [6.811, 4.218, 10.112], [9.262, 3.897, 6.646], [3.867, 6.323, 8.475], [3.203, 9.166, 9.97], [5.434, 0.229, 7.902], [4.122, 8.143, 6.088], [0.818, 8.472, 10.471], [6.134, 4.733, 8.776], [9.126, 5.378, 7.288], [7.634, 10.082, 6.246], [3.843, 5.244, 7.281], [3.877, 2.362, 17.445], [5.62, 7.754, 21.949], [5.618, 10.477, 21.755], [3.432, 3.849, 14.243], [9.119, 7.754, 21.947], [7.371, 5.268, 23.71], [0.434, 7.617, 18.019], [3.894, 6.019, 19.972], [9.122, 10.477, 21.756], [0.368, 2.827, 23.76], [9.119, 3.975, 23.337], [9.132, 5.413, 19.655], [7.195, 2.681, 18.167], [3.868, 5.268, 23.71], [9.117, 2.503, 21.947], [2.323, 7.635, 14.854], [3.868, 8.076, 23.762], [7.369, 2.826, 23.765], [9.001, 0.113, 19.443], [8.91, 1.522, 18.005], [9.118, 6.583, 18.008], [9.12, 9.224, 23.339], [0.37, 8.076, 23.762], [0.37, 0.019, 23.712], [1.511, 8.852, 19.057], [1.999, 5.133, 19.581], [6.109, 6.622, 17.966], [7.248, 9.343, 19.238], [7.42, 6.527, 20.21], [9.495, 9.249, 17.994], [0.349, 0.916, 20.021], [0.368, 5.269, 23.71], [2.12, 3.974, 23.336], [7.51, 8.05, 17.559], [2.717, 3.533, 18.738], [1.751, 8.056, 13.005], [7.369, 0.017, 23.712], [3.904, 1.072, 20.166], [0.097, 4.113, 19.176], [9.121, 5.228, 21.752], [0.713, 7.915, 15.934], [2.12, 10.477, 21.755], [5.62, 5.228, 21.754], [5.62, 2.503, 21.95], [7.341, 1.285, 20.095], [5.62, 3.975, 23.337], [7.369, 6.639, 22.236], [5.292, 3.868, 18.283], [7.581, 4.096, 19.485], [0.362, 6.547, 20.09], [2.12, 2.502, 21.947], [2.658, 3.232, 16.137], [3.869, 2.827, 23.763], [3.869, 1.388, 22.238], [5.827, 5.402, 19.563], [7.37, 8.076, 23.764], [2.118, 5.228, 21.754], [2.119, 9.224, 23.338], [6.95, 2.573, 13.922], [4.176, 9.601, 18.478], [0.368, 6.638, 22.236], [5.62, 9.224, 23.339], [0.368, 1.388, 22.237], [2.119, 7.754, 21.946], [3.869, 0.018, 23.713], [1.846, 6.159, 17.865], [2.192, 1.141, 17.872], [2.182, 0.084, 19.549], [1.576, 3.404, 13.646], [7.368, 1.388, 22.238], [3.869, 6.639, 22.236], [5.656, 0.056, 19.607], [5.836, 0.479, 14.275], [4.112, 5.783, 16.947], [3.668, 3.302, 10.78], [8.248, 8.099, 15.758], [5.714, 1.349, 18.053], [2.923, 5.807, 14.83], [6.834, 5.207, 14.381], [6.072, 9.307, 16.652], [7.55, 3.484, 16.381], [6.14, 5.87, 12.028], [8.867, 6.425, 14.237], [7.822, 2.456, 11.695], [0.578, 2.712, 17.399], [1.675, 0.651, 13.821], [7.739, 10.452, 12.797], [9.696, 9.934, 15.434], [3.678, 8.433, 16.045]]}, "structure_after_r2SCAN": {"cell_angstrom": [10.5, 10.5, 29.0], "elements": "O Si Si O O O Si O O O O Si O Si Si O Si Si O O O Si Si O O O O O O O O O Si O O O Si Si O O O Si O O O O Si O Si O Si O O O O Si O O Si Si O O Si Si O O Si O Si O O O Hf O O Hf O O Hf O O O Hf Hf Hf O O Hf O O Hf O O Hf O O O Hf O O O O O O Hf Hf O O O O O O O O O O O Hf Hf O O O O O O Hf Hf O O Hf O O Hf Hf Hf O O O O Hf O Hf Hf Hf Sr Sr Sr O O O O O O Nd Sr Sr Nd O O Sr O", "tags": "11011110011110101111101110110111100101000000001100000110011111001001000012212211222112212211122211111112211121121222122111212212221122222111122111111111111111111", "positions_angstrom": [[9.994, 0.876, 10.272], [2.023, 8.277, 9.364], [0.545, 3.571, 8.835], [10.569, 2.139, 12.252], [10.43, 4.457, 10.032], [10.553, 2.317, 14.998], [4.885, 9.786, 16.575], [4.433, 6.752, 5.248], [5.133, 9.379, 5.744], [5.656, 9.788, 10.424], [4.794, 5.461, 9.484], [9.578, 5.586, 10.858], [9.989, 8.921, 12.649], [8.955, 9.348, 6.885], [3.039, 0.781, 12.71], [5.259, 4.156, 5.304], [0.61, 8.019, 11.89], [8.391, 9.131, 12.108], [7.659, 7.785, 12.53], [5.162, 1.84, 10.076], [5.266, 3.637, 15.367], [8.358, 6.497, 8.139], [4.393, 9.045, 11.132], [4.573, 4.6, 12.432], [1.391, 2.491, 9.67], [4.256, 7.725, 7.686], [8.888, 6.496, 9.673], [10.6, 6.482, 11.778], [6.817, 6.023, 8.062], [3.954, 9.94, 12.514], [8.553, 9.188, 10.454], [4.026, 1.997, 13.012], [5.858, 0.588, 9.456], [9.848, 2.943, 7.861], [9.446, 10.3, 8.099], [4.489, 0.687, 15.862], [4.066, 5.213, 5.682], [0.78, 1.554, 10.908], [5.896, 3.523, 7.715], [5.955, 1.586, 5.789], [10.474, 4.151, 5.572], [6.244, 3.152, 6.169], [1.408, 8.662, 7.922], [2.59, 8.597, 5.681], [10.284, 9.016, 5.959], [8.441, 7.936, 7.459], [6.822, 3.896, 14.786], [8.612, 4.96, 11.949], [6.064, 0.06, 6.403], [7.864, 3.404, 5.982], [1.165, 8.214, 6.389], [2.559, 4.74, 5.235], [1.379, 4.453, 7.738], [7.502, 0.882, 9.476], [2.203, 0.904, 11.287], [1.242, 4.994, 6.186], [0.971, 6.608, 6.218], [2.512, 6.698, 9.276], [0.927, 2.323, 13.69], [8.849, 10.484, 9.571], [4.741, 7.598, 11.614], [6.888, 4.272, 10.081], [9.262, 3.897, 6.646], [3.867, 6.323, 8.475], [3.232, 9.144, 9.969], [5.434, 0.229, 7.902], [4.122, 8.143, 6.088], [0.788, 8.504, 10.365], [6.134, 4.733, 8.776], [9.126, 5.378, 7.288], [7.634, 10.082, 6.246], [3.843, 5.244, 7.281], [4.284, 2.586, 17.082], [6.12, 8.081, 21.539], [6.118, 10.804, 21.345], [3.612, 3.994, 14.036], [9.619, 8.08, 21.537], [7.871, 5.594, 23.3], [0.9, 7.888, 17.662], [4.392, 6.309, 19.556], [9.622, 10.804, 21.346], [0.869, 3.154, 23.35], [9.619, 4.302, 22.927], [9.618, 5.69, 19.255], [7.615, 2.939, 17.831], [4.368, 5.595, 23.3], [9.617, 2.83, 21.537], [2.712, 7.818, 14.548], [4.368, 8.403, 23.352], [7.869, 3.153, 23.356], [9.473, 0.397, 19.077], [9.342, 1.776, 17.622], [9.6, 6.804, 17.573], [9.621, 9.551, 22.929], [0.87, 8.403, 23.352], [0.87, 0.345, 23.303], [1.954, 9.122, 18.708], [2.488, 5.438, 19.166], [6.61, 6.836, 17.575], [7.727, 9.637, 18.931], [7.926, 6.848, 19.788], [9.942, 9.496, 17.666], [0.833, 1.237, 19.59], [0.868, 5.595, 23.3], [2.62, 4.301, 22.927], [7.973, 8.306, 17.293], [3.177, 3.845, 18.283], [1.94, 8.117, 12.748], [7.869, 0.344, 23.303], [4.406, 1.406, 19.753], [0.601, 4.416, 18.817], [9.621, 5.554, 21.343], [1.142, 8.213, 15.606], [2.62, 10.804, 21.346], [6.12, 5.555, 21.344], [6.12, 2.83, 21.54], [7.794, 1.596, 19.691], [6.12, 4.301, 22.927], [7.869, 6.966, 21.827], [5.767, 4.101, 17.991], [8.084, 4.374, 19.111], [0.836, 6.853, 19.681], [2.62, 2.829, 21.538], [2.839, 3.24, 15.773], [4.369, 3.154, 23.353], [4.369, 1.714, 21.828], [6.323, 5.661, 19.19], [7.87, 8.403, 23.354], [2.618, 5.555, 21.344], [2.62, 9.551, 22.928], [7.084, 2.749, 13.701], [4.584, 9.811, 18.205], [0.868, 6.965, 21.826], [6.12, 9.551, 22.929], [0.868, 1.715, 21.827], [2.619, 8.081, 21.536], [4.369, 0.345, 23.304], [2.356, 6.482, 17.476], [2.66, 1.344, 17.557], [2.691, 0.313, 19.204], [1.824, 3.572, 13.216], [7.868, 1.715, 21.829], [4.369, 6.966, 21.826], [6.123, 0.337, 19.209], [6.047, 0.608, 14.015], [4.639, 6.054, 16.57], [3.646, 3.347, 10.735], [8.629, 8.368, 15.471], [6.156, 1.588, 17.623], [3.21, 5.958, 14.577], [6.812, 5.414, 14.214], [6.471, 9.519, 16.417], [7.863, 3.783, 16.038], [6.297, 5.936, 11.92], [8.986, 6.456, 14.221], [7.966, 2.554, 11.54], [1.009, 2.835, 17.226], [1.788, 0.845, 13.774], [7.966, 10.555, 12.683], [10.054, 10.189, 15.104], [4.12, 8.562, 15.746]]}, "notes_on_the_results": {"known_limit": "Where our DFT code holds a lanthanide's 4f shell in the core, it uses pslibrary's PAW files with an added f projector. That projector was set by agreement with VASP, so a repeat in VASP isn't wholly independent. "}, "run_times": ["melt and quench of 2 cells with the learned potential PET-MAD, 64 runs (161 atoms): 1,930 to 5,712 s each on 4 vCPUs (AMD EPYC, Intel Xeon).", "r²SCAN relaxation in our DFT code, 128 runs (161 atoms): 146 to 1,354 s each on 16 vCPUs (AMD EPYC, Intel Xeon).", "HSE06 single point in our DFT code, 4 runs (161 atoms): 535 to 1,103 s each on 16 vCPUs (AMD EPYC, Intel Xeon)."]}